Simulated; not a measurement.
{"formula": "Cu2Te2O5Cl2", "space_group": "P-4", "property": "surface energy and band edges", "of": {"face": "(0 0 1)", "termination": "Cu2O2, with 2 Cl at 0.23 Å beneath it as cut"}, "method": {"name": "r²SCAN on a slab, with HSE06 for the band edges that are marked so", "program": "dft", "known_error": "Magnets with a gap are untested, and on ten faces of other crystals ionisation energies were on average 0.8 eV too low in r²SCAN and 0.4 eV off in HSE06, and up to 1.7 and 1.1 too low."}, "notes": ["The slab was started in the crystal's magnetic order, and no other was tried at the face.", "The band edges are the crystal's own, and leave out the face's states in the gap.", "The moments are sizes, for each element's outermost atoms, however deep those lie. Each is within a sphere whose radius is about 0.4 of its atom's shortest bond, so a change in that bond at the face changes the value by that alone.", "The cut breaks 6.8 Cu–O (1.95 Å) bonds per nm², for the two new faces together.", "The slab's atoms weren't shaken in DFT, so any distortion that orders the orbitals at the face may have been missed. In our tests with a U on six faces whose ions have a choice of orbitals, shaking lowered two surface energies, by 12 and 23%.", "The slab is bare and stoichiometric. A learned potential (PET-OMat) chose its cut and starting positions, from which r²SCAN relaxed it, with its middle held. A reconstruction may have been missed.", "The values leave out spin–orbit coupling.", "The remaining notes are on the crystal's structure and ground state.", "r²SCAN can choose the wrong magnetic order, or give one to a crystal that really has none."], "caution": "The crystal's structure or ground state is in some doubt; see the notes after the results.", "values": {"surface_energy_J_per_m2": 0.33, "ionisation_energy_eV": 7.11, "electron_affinity_eV": 5.59, "ionisation_energy_hse06_eV": 7.93, "electron_affinity_hse06_eV": 4.51, "gap_at_face_eV": 1.22, "empty_surface_states_below_conduction_bottom_eV": 0.3, "tensile_surface_stress_averaged_over_directions_N_per_m": 0.1, "outer_atoms_move_out_from_slab_middle_A": {"Cu": -0.25, "O": -0.04}, "moment_within_spheres_of_topmost_atoms_μB": {"Cu": 0.64}, "their_moment_within_spheres_in_the_crystal_μB": {"Cu": 0.64}}, "structure": {"cell": {"a": 7.695, "c": 6.322}, "sites": [["Cu", "4h", 0.0419, 0.2286, 0.1543], ["Te", "4h", 0.1454, 0.3256, 0.6391], ["Cl", "4h", 0.2698, 0.4044, 0.1845], ["O", "2g", 0, 0.5, 0.7733], ["O", "4h", 0.0302, 0.7331, 0.4442], ["O", "4h", 0.0799, 0.1678, 0.8579]], "relaxed_in": "r²SCAN", "starting_structure": "a measured one from the Crystallography Open Database", "slab": {"atoms": 132, "thickness_A": 19.0, "surface_cell": {"a": 10.88, "b": 10.88, "gamma": 90.0}}}, "ground_state": {"method": "r²SCAN", "program": "dft", "energy_above_hull_meV_per_atom": 0, "magnetic_order": "antiferromagnetic"}, "notes_on_the_results": {"notes": ["The remaining notes are on the crystal's structure and ground state.", "Without a U, the gap in r²SCAN of a compound with moments on an open d shell can be several times too narrow."]}, "run_times": {"this_property": ["The learned potential PET-OMat, first guess at the structure, which DFT may not use (44 atoms): 11 s on 4 vCPUs (Intel Xeon).", "The learned potential PET-OMat, screening and relaxations of candidate slabs, 4 runs: from 3.0 min (at most 96 atoms, 1 face) to 13 min (at most 192 atoms, 8 faces) on 16 vCPUs, summing to 24 min.", "r²SCAN relaxation in a fixed cell, 6 runs (4 k-points, spin-polarised, cell with vacuum): from 97 s (88 atoms, 6 steps) to 4.2 min (132 atoms, 8 steps) on 16 vCPUs, summing to 17 min.", "r²SCAN single point, 12 runs (spin-polarised): from 13 s (44 atoms, 16 k-points) to 6.2 min (132 atoms, 9 k-points, cell with vacuum) on 16 vCPUs, summing to 18 min.", "r²SCAN single point with band energies, 4 runs (spin-polarised): from 12 s (44 atoms, 16 k-points, bands at 1 k-point) to 8.3 min (132 atoms, 4 k-points, bands at 12 k-points, cell with vacuum) on 16 vCPUs, summing to 19 min.", "HSE06 single point with band energies (44 atoms, 2×2×2 k-mesh, bands at 1 k-point, spin-polarised): 33 s on 32 vCPUs (AMD EPYC).", "HSE06 single point, 3 runs (88 atoms, spin-polarised, cell with vacuum): from 3.8 min (2 k-points) to 14 min (4 k-points) on 16 vCPUs, summing to 26 min.", "Together these used 28 vCPU-hours.", "These runs were for 3 cuts of its faces together."]}}